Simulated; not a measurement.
{"formula": "C12H10Br2O6", "space_group": "P2_1/c", "property": "refractive index and optical absorption", "method": {"name": "r²SCAN+rVV10 by independent particles, moved to HSE06's gap, without excitons, local fields, phonons or spin–orbit coupling", "program": "dft", "known_error": "In our tests on three crystals of molecules or rare-gas atoms the refractive index was 6 to 9% too high, partly because their relaxed cells are denser than the measured ones."}, "notes": ["Local fields, which are strong in a molecule or a molecular ion, would lower the index most along its bonds, and can halve the birefringence, though they hardly changed a carbonate's.", "The onsets rest on HSE06's gap, which is too narrow in such crystals, and leave out excitons, which lower a real edge and so take back much of that error, or reverse it. In our two tests, that gap lay 0.3 and 0.4 eV above the measured edge of absorption."], "caution": "The crystal's structure or ground state is in some doubt; see the notes after the results.", "values": {"refractive_index_at_long_wavelengths": 1.77, "electronic_permittivity": 3.14, "refractive_index_at_589_nm": 1.85, "refractive_index_at_589_nm_by_polarisation": {"along a": 1.68, "along b": 1.7, "perpendicular to the ab plane": 2.13}, "birefringence_at_long_wavelengths": 0.325, "birefringence_at_589_nm": 0.45, "abbe_number": 9.9, "onset_of_direct_absorption_at_1_per_μm_eV": 2.92, "onset_above_band_gap_eV": 0.12, "onset_of_direct_absorption_at_10_per_μm_eV": 3.39, "direct_absorption_at_589_nm_per_μm": 0, "efficiency_of_an_ideal_solar_cell_0.5_μm_thick_by_direct_absorption_percent": 5.1}, "structure": {"cell": {"a": 10.054, "b": 4.926, "c": 15.25, "beta": 116.3}, "sites": [["C", "4e", 0.0332, 0.207, 0.1491], ["C", "4e", 0.141, 0.0813, 0.6493], ["C", "4e", 0.2292, 0.6727, 0.4161], ["C", "4e", 0.3696, 0.6655, 0.9638], ["C", "4e", 0.4059, 0.5035, 0.8959], ["C", "4e", 0.4596, 0.6705, 0.06], ["H", "4e", 0.0347, 0.0226, 0.1098], ["H", "4e", 0.0511, 0.1523, 0.2229], ["H", "4e", 0.1222, 0.0315, 0.5749], ["H", "4e", 0.1319, 0.603, 0.1859], ["H", "4e", 0.2537, 0.1571, 0.6897], ["O", "4e", 0.1144, 0.6715, 0.9012], ["O", "4e", 0.2254, 0.064, 0.8942], ["O", "4e", 0.3314, 0.5246, 0.808], ["Br", "4e", 0.4191, 0.6193, 0.6473]], "relaxed_in": "r²SCAN+rVV10", "starting_structure": "a measured one from the Crystallography Open Database"}, "ground_state": {"method": "r²SCAN+rVV10", "program": "dft", "energy_above_hull_meV_per_atom": 297, "magnetic_order": "none"}, "notes_on_the_results": {"notes": ["Every transition is moved up by 0.97 eV, which makes the least direct gap 2.80 eV, as in HSE06. That is also its band gap.", "The transition across r²SCAN+rVV10's least direct gap, at Γ, is forbidden or nearly so: its Kane energy 2|p|²/m is under 0.01 eV. The first transition at that point whose mean Kane energy is 1 eV or more lies 2.59 eV higher.", "Some polarisation reaches 1 per μm at 2.87 eV, and at 2.99 eV all of them do, a spread of 0.12 eV. The first polarisation lies at 9° from c and the last at 9° from a, 81° apart.", "Up to 10 eV, the mean ε₂, smoothed by 0.1 eV, has 5 peaks, of which the lowest in energy and the most prominent are 2.9 at 3.5 eV, 1.7 at 5.5 eV, 2.4 at 6.7 eV and 2.0 at 7.3 eV.", "Sunlight (AM1.5G) offers 3.1 mA/cm² above the band gap of 2.80 eV, of which a film 500 nm thick on a mirror, with no reflection at its front, absorbs 2.2. With only the radiative loss of a perfect absorber with that gap, a film's efficiency would be 5.1%.", "The remaining notes are on the crystal's structure and ground state.", "In our tests on crystals of molecules, so narrow a gap in r²SCAN+rVV10 was typically 25 to 40% narrower than HSE06's, which may itself be too narrow."]}, "run_times": {"this_property": ["HSE06 single point with band energies (60 atoms, 18 k-points, bands at 6 k-points): 84 s on 32 vCPUs (Intel Xeon).", "r²SCAN+rVV10 single point with independent-particle optics (60 atoms, 24 k-points, 12-point k-mesh for the optics, 264 bands, k·p interpolation between the k-points): 26 s on 16 vCPUs (AMD EPYC).", "r²SCAN+rVV10 single point with independent-particle optics (60 atoms, 24 k-points, 1 k-point for the optics, 80 empty bands): 19 s on 16 vCPUs (AMD EPYC).", "Together these used 57 vCPU-minutes."]}}